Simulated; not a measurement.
{"formula": "Co2GaAl", "space_group": "P4/mmm", "property": "magnetic ordering temperature, exchange couplings and magnons", "method": {"name": "r²SCAN linear response, with a classical Monte Carlo", "program": "The DFT code and UppASD 6.0.2"}, "notes": ["The spins are turned slightly, with all the electrons free to relax, and the energy is mapped on E = −Σ J e·e over pairs of unit vectors, so a positive J favours parallel spins.", "The model leaves out anisotropy, which can hold a collinear order against a small gain.", "The Curie–Weiss temperature is much rougher than an ordering temperature, and can have the wrong sign where couplings compete.", "A coupling's neighbours are the number of such pairs that an atom of its first site has, on average.", "The remaining notes are on the crystal's structure and ground state.", "r²SCAN puts the magnetic metals Cr, Fe and Co too low in energy beside many of their compounds, so one that has been made can seem unstable, most of all where that element is among its competing phases.", "r²SCAN can give a metal moments that are too large, or that the real one lacks, and can choose the wrong order."], "caution": "Some of these results are doubtful; see the notes after them.", "values": {"neel_temperature_K": null, "mean_field_temperature_K": null, "curie_weiss_temperature_K": -211, "model_keeps_the_order": false, "magnon_bandwidth_meV": null, "mean_spins_with_what_they_induce_μB": {"Co": 0.51}, "chief_couplings": [{"pair": "Co–Co", "distance_Å": 2.81, "neighbours": 4, "spins": "opposed", "J_meV": 4.8}, {"pair": "Co–Co", "distance_Å": 2.92, "neighbours": 2, "spins": "parallel", "J_meV": -9.3}, {"pair": "Co–Co", "distance_Å": 3.97, "neighbours": 2, "spins": "parallel", "J_meV": -3.0}, {"pair": "Co–Co", "distance_Å": 3.97, "neighbours": 2, "spins": "parallel", "J_meV": -1.7}, {"pair": "Co–Co", "distance_Å": 4.05, "neighbours": 8, "spins": "opposed", "J_meV": -12.1}, {"pair": "Co–Co", "distance_Å": 5.62, "neighbours": 4, "spins": "parallel", "J_meV": 5.7}, {"pair": "Co–Co", "distance_Å": 5.84, "neighbours": 2, "spins": "parallel", "J_meV": 10.0}]}, "structure": {"cell": {"a": 3.973, "c": 2.919}, "sites": [["Co", "2e", 0, 0.5, 0.5], ["Ga", "1a", 0, 0, 0], ["Al", "1c", 0.5, 0.5, 0]], "relaxed_in": "r²SCAN", "starting_structure": "a calculated one from the Alexandria database"}, "ground_state": {"method": "r²SCAN", "program": "dft", "energy_above_hull_meV_per_atom": 2, "magnetic_order": "antiferromagnetic"}, "notes_on_the_results": {"notes": ["In this calculation it is a metal.", "All of one atom's couplings add up to: Co +55.2 meV. In such a sum each counts as positive where it favours this order. The model fades them out between 12 and 24 Å, and each sum is of the faded ones, though the chief couplings are given whole. Couplings that aren't listed change these sums markedly. In the model, parallel spins lie 55 meV per spin above this order, with the structure held.", "Cooled in UppASD, the model ends in another collinear order, 120 meV per spin below this order. That gain is 81.4% of the cooled state's energy. In that state the Co–Co pairs at 2.81 Å that are opposed in this order have a mean cosine of +1.00, and the Co–Co pairs at 6.33 Å that are parallel in this order have a mean cosine of −1.00.", "In a classical Monte Carlo (UppASD) the cooled state orders at 1100 K, against 1150 K in mean field. Since that state isn't the collinear order that was calculated, neither of its temperatures is given as a value. Couplings from small turns may not hold so far from the calculated order, so they suggest only that turning some spins would lower it. Moments this small change their size as they turn, which the model leaves out, so the temperatures may be wrong by a factor of two or more.", "The response is on a k-mesh of 2,000 points, with a smearing of 0.1 eV.", "A metal's distant couplings converge slowly. In our test on 142 metals of up to 16 atoms, by the force theorem, a k-mesh 1.5 times as fine, with the couplings faded out by 36 Å, changed the mean-field temperature by a median 1%. It changed those stiffnesses and magnon speeds that we would give as values by a median 3%, and one in ten by over 14%, and it reversed the order's stability against small turns in 9 of the metals."]}, "run_times": {"this_property": ["r²SCAN single point (4 atoms, 300 k-points, spin-polarised, light settings): 7 s on 4 vCPUs (AMD EPYC).", "r²SCAN single point with exchange couplings (4 atoms, 2,000 k-points, spin-polarised): 4.5 min on 4 vCPUs (Intel Xeon).", "UppASD, classical Heisenberg Monte Carlo temperature scan with the model's ground state (2 spins and 2,512 couplings per cell, supercells of some thousands of spins): 9.8 min on 4 vCPUs (AMD EPYC).", "Together these used 58 vCPU-minutes."]}}